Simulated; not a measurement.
{"formula": "Sr4Pt2Zn3", "space_group": "C2/m", "property": "orbital make-up of the electronic states", "method": {"name": "r²SCAN, with Löwdin's projections of the states", "program": "our DFT code", "known_error": "In our tests on 61 crystals, our DFT code and VASP agreed within 0.05 eV on a centre and 1 point on a share nine times in ten, but another choice of orbitals often changes a share by 10 to 60% of itself, and typically moves a centre by 0.1 eV, or by 0.3 for an early metal's d and 0.7 for a metal's p."}, "notes": ["Our DFT code projects the states on free atoms' orbitals, made orthogonal by Löwdin's method, and our own script averages over energy, so counts and shares are approximate.", "A shell's centre is the mean energy of the middle 80% of its filled states, over all its element's atoms, and its marks are the means around their 10% and 90% points. Its count includes its share of the bonds, so a formally empty shell has one too.", "In our tests against measurement (in arXiv:1505.05245 and arXiv:2007.11150), r²SCAN put the d states of Zn and Cd 1.6 to 3.2 eV too high.", "Energies are from the Fermi level, and states are counted down to −12 eV, or −17 for Zn 3d. A shell may have gaps between its marks, so its centre is a mean and needn't be a level. Weight in a distant band can pull a mark far out, and the centre too.", "Densities of states are of both spins, and are converged to about 5%, except beside narrow peaks and in dips. Those at the Fermi level are averaged over about 0.1 eV, so beside a steep edge they take in its tail.", "The rest of the states lies in shells that aren't named, such as most elements' outer s, or in no orbital, as between the atoms. Most metals' empty p shells aren't projected on, so their neighbours' counts and shares take in part of that weight.", "The empty d shell of Sr is projected on for the shares, and not for the counts.", "The d shell of Sr is wide enough to take in part of the neighbours' states, so its weight at the Fermi level can be too high.", "These states are calculated without spin–orbit coupling, which would split Pt 5d."], "structure": {"cell": {"a": 16.507, "b": 4.169, "c": 7.537, "beta": 108.95}, "sites": [["Sr", "4i", 0.2332, 0, 0.1917], ["Sr", "4i", 0.4275, 0, 0.6335], ["Pt", "4i", 0.4046, 0, 0.0434], ["Zn", "2a", 0, 0, 0], ["Zn", "4i", 0.0966, 0, 0.7578]], "relaxed_in": "r²SCAN", "starting_structure": "a calculated one from the Alexandria database"}, "values": {"filled_shells": {"Pt 5d": {"electrons_per_atom": 9.5, "centre_eV": -3.15, "lower_mark_eV": -4.3, "upper_mark_eV": -2.2}, "Zn 3d": {"electrons_per_atom": 10.0, "centre_eV": -7.33, "lower_mark_eV": -7.6, "upper_mark_eV": -7.1}}, "states_at_the_fermi_level_per_eV_per_atom": 0.54, "mean_states_per_eV_per_atom_in_ranges_from_the_fermi_level": {"−1.5 to 0 eV": 0.44, "−0.3 to 0 eV": 0.51, "0 to 0.3 eV": 0.61, "0 to 1.5 eV": 0.66}, "shares_at_the_fermi_level_percent": {"Sr 4d": 54, "Pt 5d": 6, "the rest": 39}, "states_at_the_fermi_level_per_eV_per_atom_of_its_element": {"Sr 4d": 0.65, "Pt 5d": 0.15, "Zn 3d": 0.006}}, "ground_state": {"method": "r²SCAN", "program": "our DFT code", "energy_above_hull_meV_per_atom": 60, "magnetic_order": "none"}, "notes_on_the_results": {"notes": ["Within 1.5 eV of the Fermi level the density of states, per eV and atom and averaged over about 0.1 eV, is highest (0.84) at +1.45 eV. Within 1.5 eV of the Fermi level it is lowest (0.33) at the lower end of that range."]}, "run_times": {"this_property": ["Our DFT code, r²SCAN single point with density of states, 2 runs (9 atoms, 405 k-points, 2,304-point k-mesh for the density of states): 66 to 86 s each on 16 vCPUs (AMD EPYC).", "Of these, the runs added for the analysis of the shells (methods run: r²SCAN) used 18 vCPU-minutes.", "Of these, the runs added for the analysis of the Fermi level (methods run: r²SCAN) used 23 vCPU-minutes.", "A calculation may also rest on runs that weren't added for it."]}}